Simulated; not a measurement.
{"formula": "AgO", "space_group": "P2_1/c", "property": "band gap", "method": {"name": "HSE06, without phonons or spin–orbit coupling, but for the values that name the coupling", "program": "dft", "known_error": "In our one test on a compound with trivalent Cu, Ag or Au, the mixed-valent AgO, HSE06's gap was a few tenths of an eV narrower than the measured one, though it often overstates other metals' gaps between d levels."}, "notes": ["HSE06's band edges were sought on its k-mesh, at points where the ground state's bands lie at or near their edges, and where its own levels pointed to a narrower gap. So a place that symmetry doesn't fix is usually taken from those bands, and is only rough.", "Coordinates of k are in the reciprocal axes of the conventional cell."], "values": {"band_gap_eV": 0.87, "gap_type": "indirect", "valence_top_at": "zone-boundary point k = (0.5, 0.5, −0.5)", "conduction_bottom_at": "near k = (0.27, 0.15, −0.35)", "least_direct_gap_eV": 1.09, "least_direct_gap_at": "near k = (0.25, 0, −0.25)", "band_gap_with_spin_orbit_eV": 0.87}, "measured": ["The measured band gap is 1.1 eV, the upper end of 1.0–1.1 eV, at an unstated temperature, taken here to be of the form with space group P2_1/c (quoted by Włodarska et al., Physica Status Solidi (RRL) - Rapid Research Letters, 2015).", "A measured gap includes the effects of vibrations and of spin–orbit coupling, which usually narrow it, and an optical one is lower again by the exciton's binding. Where the gap is indirect, a value that isn't said to be direct or indirect may be the lowest direct gap.", "Measured: band gap 1.1 eV (upper end of a quoted experimental range).", "Measured: band gap 0.7 eV (monoclinic)."], "structure": {"cell": {"a": 5.797, "b": 3.529, "c": 5.535, "beta": 107.12}, "sites": [["Ag", "2a", 0, 0, 0], ["Ag", "2d", 0.5, 0, 0.5], ["O", "4e", 0.2068, 0.1685, 0.7803]], "relaxed_in": "r²SCAN", "starting_structure": "a measured one from the Crystallography Open Database"}, "ground_state": {"method": "r²SCAN", "program": "dft", "energy_above_hull_meV_per_atom": 0, "band_gap_eV": 0.16, "magnetic_order": "none"}, "notes_on_the_results": {"notes": ["Spin–orbit coupling doesn't change the gap in r²SCAN on this structure, and so is taken not to change HSE06's.", "It then compares better with a calculated least direct gap than with an indirect one.", "In hindsight, the test on AgO probably shows no error of HSE06's."]}, "run_times": {"this_property": ["HSE06 single point with band energies (8 atoms, 128 k-points, bands at 2 k-points): 50 s on 16 vCPUs (AMD EPYC).", "HSE06 single point (8 atoms, 128 k-points): 17 s on 16 vCPUs (AMD EPYC).", "r²SCAN+SOC single point with band energies (8 atoms, 128 k-points, with a search for the band edges): 2.9 min on 16 vCPUs (AMD EPYC).", "Together these used 64 vCPU-minutes.", "Of these, the runs added for a study of the band edges with spin–orbit coupling used 46 vCPU-minutes."]}}